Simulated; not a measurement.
{"formula": "NbTeI3", "space_group": "P2/c", "property": "spin–orbit splittings at the band edges", "method": {"name": "r²SCAN with spin–orbit coupling", "program": "dft", "known_error": "In our tests on 11 semiconductors with no atom heavier than tellurium, r²SCAN's split-off energies were typically 5% under the measured ones (in Carrier and Wei, arXiv:cond-mat/0403409), while its gaps are usually too narrow, and its spin splittings have had only one test against measurement (Sakano et al., arXiv:1205.3005)."}, "notes": ["The bands, and so the gap, were made self-consistent with spin–orbit coupling, with no atom moved.", "The crystal has an inversion, which with time reversal keeps every level twofold, so no band's spins are split.", "Coordinates of k are in the reciprocal axes of the conventional cell."], "caution": "The crystal's structure or ground state is in some doubt; see the notes after the results.", "structure": {"cell": {"a": 7.162, "b": 7.465, "c": 13.511, "beta": 98.52}, "sites": [["Nb", "4g", 0.0654, 0.1443, 0.1531], ["Te", "4g", 0.1762, 0.4156, 0.3023], ["I", "4g", 0.1509, 0.1883, 0.5449], ["I", "4g", 0.2596, 0.0621, 0.8074], ["I", "4g", 0.3642, 0.2955, 0.0705]], "relaxed_in": "r²SCAN+rVV10", "starting_structure": "a calculated one from the Materials Project"}, "values": {"r²SCAN_gap_without_the_coupling_eV": 0.68, "r²SCAN_gap_with_the_coupling_eV": 0.66, "valence_top_at": "Γ", "conduction_bottom_at": "zone-boundary point k = (0.5, 0.5, 0)", "valence_spin_splitting_meV": 0, "valence_spin_splitting_coefficient_α_eV_Å": 0, "conduction_spin_splitting_meV": 0, "conduction_spin_splitting_coefficient_α_eV_Å": 0}, "ground_state": {"method": "r²SCAN+rVV10", "program": "dft", "energy_above_hull_meV_per_atom": 0, "magnetic_order": "none"}, "notes_on_the_results": {"notes": ["Without the coupling, neither edge is a threefold level that lies clear of the other bands, so no split-off energy is given.", "The remaining notes are on the crystal's structure and ground state.", "At its size, the gap in r²SCAN+rVV10 is typically 20 to 40% too narrow, by our tests, and can be under half the real one."]}, "run_times": {"this_property": ["r²SCAN single point (20 atoms, 18 k-points): 21 s on 4 vCPUs (AMD EPYC).", "r²SCAN single point (20 atoms, 60 k-points): 19 s on 16 vCPUs (AMD EPYC).", "r²SCAN single point with band energies, 3 runs (20 atoms, 36 k-points): from 13 s (bands at 10 k-points) to 30 s (bands at 73 k-points) on 16 vCPUs (AMD EPYC), summing to 60 s.", "r²SCAN+SOC single point with band energies (20 atoms, 24 k-points, with a search for the band edges over many further k-points): 36 s on 16 vCPUs (AMD EPYC).", "Together these used 32 vCPU-minutes."]}}